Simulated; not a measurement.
{"film": "amorphous In–Ga–Zn oxide (In:Ga:Zn = 1:1:2)", "defect": "one added O", "series": "Added O atoms in amorphous In–Ga–Zn oxide (In:Ga:Zn = 1:1:2), from site to site", "method": "Plane-wave PAW DFT in our DFT code, at the one k-point (¼, ¼, ¼) and at the film's own fixed lattice. r²SCAN found the structures, with the middle of a smooth cutoff at 330 eV in the searches and then at 540 eV. HSE06, DD-PBE0 and HISS are single points at those structures, at 510 eV. DD-PBE0 has 1/ε∞ = 0.28 of exact exchange, by the film's calculated ε∞, and HISS is a double range-separated hybrid. An even number of electrons was relaxed without spin, and then tested for a lower magnetic state in r²SCAN, but in the hybrids only at a peroxide's saddles with a narrow gap. \"HSE06, relaxed\" is no single point, but has each structure converged again in HSE06. At each charge DFT relaxed starting structures about the site. Where a first round of those gave a form of the wanted sort, with an even number of electrons, a learned potential proposed more. The lowest form of that sort was taken, which needn't be the lowest in the cell. Where hops were searched, it then settled, step by step, into any lower minimum that it reaches with its charge kept, either over less than 0.2 eV or, if that minimum is no hop away, by a way no higher than its lowest hop. The film wasn't annealed about it. At −2 the added O is an oxide ion like the rest, and is taken to be the one that is left over when all O are matched to the perfect film's sites by the least movement. At 0 two O are bonded, as a peroxide. The first starts lay within about 3.5 Å of the chosen O, and were followed wherever they relaxed to. The charge −1, which has one hole within 4.2 Å of the added O, was searched from their forms. A single hole counts as trapped if two atoms have at least 0.45 of its spin in r²SCAN, by Hirshfeld's moments. r²SCAN tends to spread a hole, and to distort the film too little about it. It may find none where a hybrid would, and the hybrids' single points may bind one too weakly. That, or a missed form, would make the correlation energy U too low. So a hole was also relaxed in HSE06 directly, with the metals pushed back from one O near the defect, and the spin set there. It began from r²SCAN's lowest minimum, or from the form with no hole, and r²SCAN's starts may include its result. In \"HSE06, relaxed\", levels and comparisons between sites take the lower of the two forms, unless that hole went over 4.2 Å away. Where it's over 0.1 eV the lower, those comparisons leave out the other methods' values that involve this charge, as a film's means always do. They leave out those values in every method where HSE06's hole didn't stay at the defect, and r²SCAN's lies over 0.2 eV above one that spread or went elsewhere. A formation energy has the Fermi level at the same method's conduction edge, counts O from ½O₂ at rest, and has Kumagai and Oba's correction for a charge's images. A level (q/q′) is the Fermi level at which those charges' lowest forms tie. Unless they say otherwise, levels are counted from the same method's conduction edge in the perfect cell, with its atoms at rest, so a positive one is in the band. The valence edge is that cell's highest filled level, and a level under it means that the holes would rather be in the band. Two charges' forms may lie at different places, and what is calculated from both then includes the energy of that move. The edges are from a 2×2×2 mesh through Γ. Electrons that spread over more than a quarter of the atoms are the band's, and give no value. Atoms' charges and spins, lengths and harmonic wavenumbers are r²SCAN's, the last with all but the defect's own atoms held. A free energy adds the ideal gases, those atoms' modes and an O₂'s spin states, less the chosen O's three modes for each O of the film that those atoms include or replace, and no other change in the film's vibrations or edges. To see whether the glass itself had relaxed, each of r²SCAN's forms was undone and relaxed, which can miss a gain. A form one hop away wasn't, and may include one. It's the end of a hop that was recorded, and others may end lower. In, Ga and Zn count as bonded to O, F or N within 2.65, 2.35 and 2.5 Å, and to Cl within 0.35 more. Two anions are bonded within 2.1 Å, or 2.3 with Cl. A metal's count of O leaves out an added O₂. Its bond to O is broken or made if it passes that length by 0.15 Å on both sides. Coordinates are in Å from the middle of the defect's anions, or from the O that has most of a lone hole, as are a form's distances to the chosen site and to other forms. The film's change leaves out any atom that is added or taken out, with its bonds.", "film's_making": "The film is modelled by 8 cubic, periodic and stoichiometric cells of 162 atoms, with no surface and no hydrogen of their own. A learned potential cooled each from a melt, at 30 K/ps from 1,900 to 700 K, at no pressure. Most compositions were cooled more slowly, but those like this one then tend to crystallise. r²SCAN relaxed the cells to zero pressure, though a cube keeps a shear stress of about 1 GPa, and aged them: it put a vacancy (neutral, and +2) or a proton at each O, or a hydride beside each metal atom, relaxed, undid that and relaxed again, and kept any form that was over 0.04 eV lower with no O–O or metal–metal bond. A wider search can still find lower ones. A sputtered or ALD film isn't made so, and its structure may differ.", "known_errors": "At 30 sites of ten such defects in three compositions, r²SCAN's search was repeated with up to twice the starts and other random shakes. Of their 55 forms, 51 kept their energy within 0.05 eV. The other four differed by 0.3 to 0.5 eV (20 to 35% of r²SCAN's mean gap), two each way, so a search can miss a lower form. In cells four times as large, relaxed again in r²SCAN at the lower cutoff and with no new search, 55 formation energies moved by 0.13 eV, and 39 levels by 0.12 (root mean squares; both about 9% of that gap). Those of charged added O, of two holes and of two trapped electrons moved by up to 0.5. At the same structures, 16 r²SCAN levels differed in VASP by 0.04 eV, and 47 formation energies by 0.08 (root mean squares; 3 and 6% of that gap). From each method's conduction edge, 27 two-electron levels of added O, and of N, F or Cl in an O's place, lay on average 0.60 eV higher in r²SCAN than in the RPA with G₀W₀'s edge, and 0.42 higher in HSE06 (20 and 14% of G₀W₀'s gap). DD-PBE0's and HISS's differed from the RPA's by 2 and 4% of it (root mean squares).", "lab_check": "No energy or level of this defect in an amorphous film was compared with a measurement, so those and their trends with composition are unchecked. We found no sound measured energy of a peroxide of In, Ga or Zn. In crystals, the enthalpies of making Li₂O₂, SrO₂ and BaO₂ from their metals' oxides and O₂ were compared with measured ones, at 298 K and with r²SCAN's harmonic modes. HSE06's were too high by 0.29 eV for each added O (a root mean square; 49% of their size), which misses our bar of 0.2 eV, DD-PBE0's by 49%, HISS's by 41% and r²SCAN's by 27%. HSE06's changes between metals were off by 17% of the measured changes, within our bar of 50%. HSE06's gap of amorphous InGaZnO₄ is 21% under measured ones, and DD-PBE0's and HISS's are 8 to 9% over.", "cell": {"atoms": "In18 Ga18 Zn36 O90", "side_Å": 12.61, "film's_density_g/cm³": 5.67}, "site": "cell 3, site 120, an O that was chosen at random, apart from its cell's others", "cell's_gap_eV": {"r²SCAN": 1.29, "HSE06": 2.4, "DD-PBE0": 3.38, "HISS": 3.33, "HSE06, relaxed": 2.46}, "calculated_static_permittivity_in_the_correction": 11.5, "charges": [{"charge": "0", "starting_structures": "45", "it_is": "a peroxide ion", "bonds": ["O–O at 1.518 Å"], "its_anions": [{"atom": "O", "its_metals_(and_how_many_O_each_has)": "Ga at 2.13 Å (5 O), Zn at 2.16 Å (5 O), In at 2.22 Å (6 O)", "Bader_charge_e": -0.71}, {"atom": "O", "its_metals_(and_how_many_O_each_has)": "Ga at 1.91 Å (5 O), Zn at 2.10 Å (5 O), Zn at 2.11 Å (5 O)", "Bader_charge_e": -0.74}], "from_the_chosen_site_Å": 3.01, "film's_change": {"furthest_move": "Zn by 0.45 Å", "bonds_made": "2 Zn–O"}, "atoms_within_3.5_Å_xyz": "O 0.31 0.56 -0.41; O -0.31 -0.56 0.41; Ga -1.71 0.73 0.23; Zn -0.01 -2.33 -0.66; Zn 1.25 -0.08 -2.26; Zn 0.29 -1.11 2.35; In 1.90 2.08 -0.15; O 2.10 -1.70 -0.94; O -2.32 1.09 -1.47; O 2.12 -0.84 1.88; O -1.60 2.07 1.47; O -0.43 -0.76 -2.97; O -2.16 -2.12 -1.01; O 1.48 1.84 -2.35; Ga -2.29 -0.73 -2.31; O -3.26 -0.06 0.96; O 1.74 2.34 1.88", "its_own_atoms'_wavenumbers_cm⁻¹": [816, 483, 371, 328, 281, 232], "formation_energy_eV": {"r²SCAN": 0.93, "HSE06": 1.21, "DD-PBE0": 1.21, "HISS": 1.24, "HSE06, relaxed": 1.2}, "to_add_for_a_free_energy_eV": {"against": "0.2 bar of O₂"}}, {"charge": "−1", "starting_structures": "8", "its_anions": [{"atom": "O", "its_metals_(and_how_many_O_each_has)": "Zn at 1.89 Å (4 O), Ga at 1.98 Å (5 O), Zn at 2.09 Å (4 O), In at 2.20 Å (6 O)", "Bader_charge_e": -1.29}], "atoms_with_at_least_0.1_of_the_hole's_spin": [{"atom": "O", "its_metals_(and_how_many_O_each_has)": "Ga at 1.89 Å (5 O), Zn at 1.97 Å (4 O), Zn at 2.12 Å (5 O)", "Bader_charge_e": -1.06, "spin": 0.43, "is_the_defect's_own_atom": false}, {"atom": "O", "its_metals_(and_how_many_O_each_has)": "Ga at 2.04 Å (5 O), Zn at 2.06 Å (5 O), Zn at 2.09 Å (5 O), Zn at 2.11 Å (5 O)", "Bader_charge_e": -1.09, "spin": 0.37, "from_the_first_Å": 2.29, "is_the_defect's_own_atom": false}], "from_the_chosen_site_Å": 2.86, "film's_change": {"furthest_move": "O by 1.30 Å", "move_over_0.5_Å": "1 O and 2 Zn", "bonds_broken": "5 Zn–O", "bonds_made": "3 Zn–O"}, "atoms_within_3.5_Å_xyz": "O 0.00 0.00 0.00; Zn 1.42 0.51 1.14; Ga -1.41 0.42 1.33; Zn 0.39 1.07 -1.75; In 0.13 -1.90 -1.11; O -0.63 2.14 1.24; O -0.37 -0.46 -2.69; O -1.37 -1.37 2.11; O -2.99 0.28 0.36; O -1.74 -2.52 -0.51; O 2.20 -1.69 -1.56; O 2.57 -0.97 1.70; O 0.50 -3.16 0.69; O 2.39 1.27 -1.85; O 0.63 3.04 -1.44; O 2.55 2.19 0.74", "formation_energy_eV": {"r²SCAN": 0.41, "HSE06": 0.61, "DD-PBE0": 0.17, "HISS": 0.05, "HSE06, relaxed": 0.57}, "of_which_the_images'_correction_in_r²SCAN_eV": 0.1, "the_hole_as_it_relaxed_in_HSE06_directly,_with_that_method's_lengths_and_spins": {"its_anions": [{"atom": "O", "its_metals_(and_how_many_O_each_has)": "Zn at 1.89 Å (4 O), Ga at 1.97 Å (5 O), Zn at 2.09 Å (4 O), In at 2.19 Å (6 O)"}], "atoms_with_at_least_0.1_of_the_hole's_spin": [{"atom": "O", "its_metals_(and_how_many_O_each_has)": "Ga at 1.88 Å (5 O), Zn at 2.00 Å (4 O), Zn at 2.18 Å (5 O)", "spin": 0.47, "is_the_defect's_own_atom": false}, {"atom": "O", "its_metals_(and_how_many_O_each_has)": "Ga at 2.04 Å (5 O), Zn at 2.07 Å (5 O), Zn at 2.11 Å (5 O), Zn at 2.16 Å (5 O)", "spin": 0.43, "from_the_first_Å": 2.21, "is_the_defect's_own_atom": false}], "from_the_chosen_site_Å": 2.83, "from_the_other_charges'_forms_Å": {"0": 4.4, "−2": 0.1}, "film's_change": {"furthest_move": "O by 1.32 Å", "move_over_0.5_Å": "1 O and 2 Zn", "bonds_broken": "5 Zn–O", "bonds_made": "3 Zn–O"}, "formation_energy_eV": {"HSE06, relaxed": 0.57}}}, {"charge": "−2", "starting_structures": "39", "it_is": "an oxide ion", "its_anions": [{"atom": "O", "its_metals_(and_how_many_O_each_has)": "Zn at 1.90 Å (5 O), Ga at 2.03 Å (5 O), Zn at 2.07 Å (4 O), In at 2.17 Å (6 O)", "Bader_charge_e": -1.29}], "from_the_chosen_site_Å": 2.88, "film's_change": {"furthest_move": "O by 1.34 Å", "move_over_0.5_Å": "1 O and 4 Zn", "bonds_broken": "5 Zn–O", "bonds_made": "4 Zn–O"}, "atoms_within_3.5_Å_xyz": "O 0.00 0.00 0.00; Zn 1.43 0.50 1.13; Ga -1.32 0.59 1.42; Zn 0.42 1.09 -1.71; In 0.14 -1.88 -1.07; O -0.32 2.23 1.25; O -0.30 -0.47 -2.68; O -1.32 -1.33 2.12; O -2.90 0.36 0.40; O -1.72 -2.54 -0.48; O 2.22 -1.68 -1.52; O 2.58 -0.96 1.71; O 0.52 -3.15 0.72; O 2.43 1.27 -1.85; O 2.57 2.20 0.73; O 0.68 3.07 -1.50", "its_own_atoms'_wavenumbers_cm⁻¹": [579, 426, 385], "highest_filled_Kohn–Sham_level,_where_it's_over_the_valence_edge_and_lies_at_the_defect,_from_the_conduction_edge_eV": {"r²SCAN": -0.69, "HSE06": -1.79, "DD-PBE0": -2.78, "HISS": -2.7, "HSE06, relaxed": -1.86}, "formation_energy_eV": {"r²SCAN": -0.32, "HSE06": -0.56, "DD-PBE0": -1.45, "HISS": -1.64, "HSE06, relaxed": -0.62}, "of_which_the_images'_correction_in_r²SCAN_eV": 0.43, "to_add_for_a_free_energy_eV": {"against": "0.2 bar of O₂", "100 °C": 0.4}}], "between_the_charges'_forms_in_r²SCAN_Å": {"0 and −1": 4.4, "0 and −2": 4.4, "−1 and −2": 0.0}, "levels_from_the_conduction_edge_eV": {"(0/−2)": {"r²SCAN": -0.62, "HSE06": -0.88, "DD-PBE0": -1.33, "HISS": -1.44, "HSE06, relaxed": -0.91}, "(0/−1)": {"r²SCAN": -0.51, "HSE06": -0.6, "DD-PBE0": -1.04, "HISS": -1.19, "HSE06, relaxed": -0.63}, "(−1/−2)": {"r²SCAN": -0.73, "HSE06": -1.17, "DD-PBE0": -1.61, "HISS": -1.69, "HSE06, relaxed": -1.2}}, "those_levels_over_the_valence_edge_eV": {"(0/−2)": {"r²SCAN": 0.66, "HSE06": 1.51, "DD-PBE0": 2.06, "HISS": 1.89, "HSE06, relaxed": 1.54}, "(0/−1)": {"r²SCAN": 0.77, "HSE06": 1.8, "DD-PBE0": 2.34, "HISS": 2.14, "HSE06, relaxed": 1.83}, "(−1/−2)": {"r²SCAN": 0.55, "HSE06": 1.23, "DD-PBE0": 1.77, "HISS": 1.64, "HSE06, relaxed": 1.26}}, "correlation_energy_U,_the_second_electron's_level_less_the_first's_eV": {"r²SCAN": -0.22, "HSE06": -0.58, "DD-PBE0": -0.57, "HISS": -0.51, "HSE06, relaxed": -0.57}, "stablest_of_these_charges_at_the_conduction_edge,_before_any_hop": {"r²SCAN": "−2", "HSE06": "−2", "DD-PBE0": "−2", "HISS": "−2", "HSE06, relaxed": "−2"}, "those_methods_agree_on_it": true, "notes": ["At charge −2, the film doesn't go back once the defect is undone, but in r²SCAN stays 0.13 eV over where it began."], "note_on_the_runs": "A run of rough relaxations has up to four, with the time of all and the steps of the longest.", "run_times": ["rough r²SCAN relaxations of a search, in our DFT code, 34 runs (162 to 163 atoms): 153 to 1,427 s each on 4 vCPUs (AMD EPYC, Intel Xeon).", "relaxations with a learned potential, and not DFT, 2 runs (163 atoms): 7 s each on one shared H100.", "r²SCAN relaxation and single point, in our DFT code, 5 runs (162 to 163 atoms): 166 to 655 s each on 8 vCPUs (AMD EPYC, Intel Xeon).", "single points in HSE06, DD-PBE0, HISS, with the search for lower states, in our DFT code, 3 runs (163 atoms): 39 to 114 s each on one H100.", "HSE06 relaxation and single point, in our DFT code, 4 runs (163 atoms): 25 to 74 s each on one H100.", "r²SCAN force constants by finite differences, in our DFT code, 3 runs (162 to 163 atoms): 218 to 548 s each on 8 vCPUs (AMD EPYC, Intel Xeon).", "the molecule O₂ in each method, in our DFT code (2 atoms): 54 s on one H200.", "rough r²SCAN relaxations of a search, in our DFT code (162 atoms): 47 s on 8 vCPUs (AMD EPYC).", "single points in HSE06, DD-PBE0, HISS, with the search for lower states, in our DFT code (162 atoms): 48 s on one H200.", "HSE06 relaxation and single point, in our DFT code (162 atoms): 26 s on one H200.", "single points in r²SCAN, HSE06, DD-PBE0, HISS, with the search for lower states, in our DFT code (162 atoms): 102 s on one H200.", "single points in HSE06, with the search for lower states, in our DFT code (162 atoms): 33 s on one H200."]}